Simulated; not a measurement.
{"formula": "LaMg11Al", "space_group": "C2/m", "property": "electric field gradients and quadrupole couplings", "method": {"name": "r²SCAN", "program": "dft", "known_error": "In our tests on 74 crystals, 83 quadrupole couplings of various elements lay typically 10% from the measured ones, and within 25% four times in five, though small ones can be far off."}, "notes": ["The gradients are for atoms at rest. Vzz is the tensor's principal value of largest size. A coupling is the size of eQVzz/h, for the isotope's tabulated quadrupole moment Q (Stone, IAEA, INDC(NDS)-0833, 2021). A site's number counts its element's sites in the structure's order."], "caution": "Some of these results are doubtful; see the notes after them.", "structure": {"cell": {"a": 5.833, "b": 14.522, "c": 7.744, "beta": 111.8}, "sites": [["La", "2a", 0, 0, 0], ["Mg", "2c", 0, 0, 0.5], ["Mg", "4e", 0.25, 0.25, 0], ["Mg", "8j", 0.1054, 0.3941, 0.2176], ["Mg", "8j", 0.1805, 0.1743, 0.3564], ["Al", "2d", 0, 0.5, 0.5]], "relaxed_in": "r²SCAN", "starting_structure": "a calculated one from the Materials Project"}, "values": {"sites": {"La": {"Vzz_1e21_V_per_m2": 2.94, "asymmetry": 0.22, "isotope": "139La", "quadrupole_coupling_size_MHz": 14.6, "highest_NQR_line_MHz": 3.12}, "Mg1": {"Vzz_1e21_V_per_m2": 0.48, "asymmetry": 0.54, "isotope": "25Mg", "quadrupole_coupling_size_MHz": 2.3, "highest_NQR_line_MHz": 0.658}, "Mg2": {"Vzz_1e21_V_per_m2": 0.56, "asymmetry": 0.16, "isotope": "25Mg", "quadrupole_coupling_size_MHz": 2.7, "highest_NQR_line_MHz": 0.805}, "Mg3": {"Vzz_1e21_V_per_m2": 0.57, "asymmetry": 0.38, "isotope": "25Mg", "quadrupole_coupling_size_MHz": 2.75, "highest_NQR_line_MHz": 0.804}, "Mg4": {"Vzz_1e21_V_per_m2": 0.52, "asymmetry": 0.41, "isotope": "25Mg", "quadrupole_coupling_size_MHz": 2.52, "highest_NQR_line_MHz": 0.733}, "Al": {"Vzz_1e21_V_per_m2": -0.74, "asymmetry": 0.54, "Vzz_axis": "at 32° to its shortest bond (to Mg)", "isotope": "27Al", "quadrupole_coupling_size_MHz": 2.62, "highest_NQR_line_MHz": 0.749}}}, "ground_state": {"method": "r²SCAN", "program": "dft", "energy_above_hull_meV_per_atom": 12, "magnetic_order": "none"}, "notes_on_the_results": {"notes": ["By Löwdin's projections, Al's p orbital along the axis of Vzz holds 1.25 electrons, and the two across it 1.21 each on average. These counts move charge from anions to cations, so they compare only between sites with like neighbours, and to about 0.03 electron. In our tests an imbalance of under 0.2 electron followed the gradient poorly.", "At La, Mg1, Mg2, Mg3 and Mg4, a coarser mesh of k-points may change the gradient by up to a quarter, or by 0.04 × 10²¹ V/m² where it is small."]}, "run_times": {"this_property": ["r²SCAN single point with electric field gradients, 2 runs (13 atoms): 13 s (375 k-points) and 18 s (768 k-points) on 16 vCPUs (AMD EPYC).", "r²SCAN single point (13 atoms, 375 k-points): 19 s on 16 vCPUs (AMD EPYC).", "Together these used 13 vCPU-minutes."]}}